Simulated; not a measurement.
{"formula": "K2CuH3", "space_group": "Cmce", "property": "relaxed structure and formation energy", "method": {"name": "r²SCAN", "program": "dft", "known_error": "On compounds other than oxides and halides in our tests, it missed measured formation enthalpies by 0.06 eV per atom and volumes by 1.6% on average. Its competing phases and elements may have used any of our builds. Put on one zero, their energies agreed within 0.13 meV per atom in nine of ten, but about one magnetic run in fifty ended in another state."}, "notes": ["A learned potential took the relaxation's first steps, and DFT finished it. No distortion of lower symmetry was looked for, except any that an order of spins or orbitals brings, so the crystal may be unstable against one.", "The hull is built from a list of measured and predicted phases of these elements, in the same method. Most of those were relaxed by a learned potential and then loosely by DFT, which in a few left the potential's cell as it was.", "In our tests the cohesive energies of 22 transition metals missed by 0.4 eV per atom on average, and a compound carries its elements' errors in proportion.", "The formation energy leaves out zero-point energy, which matters with so much hydrogen.", "A label such as K1 counts that element's sites, in the structure's order.", "The formation energy is relative to bcc K, fcc Cu and H₂ molecules.", "Our list of phases has no other structure of this formula, so none was compared.", "The gap in r²SCAN is typically 20 to 30% too narrow, by our tests."], "structure": {"cell": {"a": 5.538, "b": 11.252, "c": 12.885}, "sites": [["K", "8f", 0, 0.056, 0.1516], ["K", "8f", 0, 0.1514, 0.5767], ["Cu", "8f", 0, 0.241, 0.3291], ["H", "8e", 0.25, 0.2619, 0.25], ["H", "8f", 0, 0.0994, 0.3649], ["H", "8f", 0, 0.1653, 0.9269]], "relaxed_in": "r²SCAN", "before_relaxation": {"source": "a calculated one from the Alexandria database", "space_group": "Cmce", "cell": {"a": 5.568, "b": 11.369, "c": 13.062}, "sites": [["K", "8f", 0, 0.0531, 0.1528], ["K", "8f", 0, 0.1525, 0.5757], ["Cu", "8f", 0, 0.2392, 0.3292], ["H", "8e", 0.25, 0.2599, 0.25], ["H", "8f", 0, 0.0974, 0.3655], ["H", "8f", 0, 0.1664, 0.9262]]}}, "values": {"formation_energy_eV_per_atom": -0.224, "energy_above_hull_meV_per_atom": 5, "cohesive_energy_eV_per_atom": 2.32, "band_gap_eV": 2.54, "gap_is_direct": false, "least_direct_gap_eV": 2.59, "density_g_per_cm3": 2.39, "volume_Å3_per_atom": 16.73, "magnetic_order": "none", "dimensions_of_bonding": 3, "is_polar": false, "nearest_neighbours_Å": {"Cu–H": 1.64, "K–H": 2.69}, "neighbours": {"K1": "7 H at 2.69 to 3.15 Å and 1 Cu at 3.09 Å", "K2": "7 H at 2.77 to 2.92 Å", "Cu": "4 H (1 at 1.64, 1 at 1.66 and 2 at 1.74 Å) [CuH₄ tetrahedron, angles 106 to 114°]", "H1": "2 Cu at 1.74 Å (164° apart) and 4 K (2 at 2.80 and 2 at 2.98 Å)", "H2": "1 Cu at 1.66 Å and 5 K (2 at 2.79, 2 at 2.82 and 1 at 2.92 Å)", "H3": "1 Cu at 1.64 Å and 5 K at 2.69 to 3.15 Å"}, "shortest_distances_of_other_pairs_Å": {"K–K": 3.43, "Cu–Cu": 3.44}, "lowest_mixture_of_other_formulas": [{"formula": "KCuH2", "space_group": "C2/m", "share_of_atoms": 0.667, "formation_energy_eV_per_atom": -0.199, "structure_is_by_analogy": true}, {"formula": "KH", "space_group": "Fm-3m", "share_of_atoms": 0.333, "formation_energy_eV_per_atom": -0.292, "structure_is_from": "the Materials Project"}], "energy_above_that_mixture_meV_per_atom": 5}, "notes_on_the_results": {"notes": ["Through its 4 H, Cu shares corners with 2 Cu (Cu–H–Cu 164°). That count leaves out K.", "The relaxed crystal is itself among the listed phases, one from Alexandria.", "No moments survive from a start with parallel spins.", "The band gap is indirect, from the zone-boundary point k = (0, 1, 0) to a point near k = (0.44, 0, 0). The least direct gap lies at Γ. Here k is in the reciprocal axes of the conventional cell."]}, "run_times": {"relaxation_and_ground_state": ["The learned potential PET-MAD, first guess at the structure, which DFT may not use (24 atoms): 13 s on 4 vCPUs (Intel Xeon).", "r²SCAN single point (24 atoms, 24 k-points, spin-polarised): 24 s on 4 vCPUs (AMD EPYC).", "r²SCAN single point (24 atoms, 147 k-points): 9 s on 16 vCPUs (AMD EPYC).", "r²SCAN relaxation (24 atoms, 24 k-points, 5 steps): 9 s on 16 vCPUs (AMD EPYC).", "r²SCAN single point with band energies, 2 runs (24 atoms, 24 k-points): 6 s (bands at 23 k-points) and 10 s (bands at 51 k-points) on 16 vCPUs (AMD EPYC).", "Together these used 12 vCPU-minutes."]}}